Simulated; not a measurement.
{"formula": "Rb2PbGe2S6", "space_group": "C2/c", "property": "electric field gradients and quadrupole couplings", "method": {"name": "r²SCAN+rVV10", "program": "dft", "known_error": "In our tests on 74 crystals, 83 quadrupole couplings of various elements lay typically 10% from the measured ones, and within 25% four times in five, though small ones can be far off."}, "notes": ["The gradients are for atoms at rest. Vzz is the tensor's principal value of largest size. A coupling is the size of eQVzz/h, for the isotope's tabulated quadrupole moment Q (Stone, IAEA, INDC(NDS)-0833, 2021). A site's number counts its element's sites in the structure's order.", "Spin–orbit coupling is left out, which can move the gradients at and beside Pb. In our tests it moved some heavy elements' by next to nothing, and Bi's in Bi₂Se₃ by over half.", "We haven't compared a gradient at Pb with measurement, so the known error doesn't cover it.", "The remaining notes are on the crystal's structure and ground state.", "The gap in r²SCAN+rVV10 is typically 20 to 30% too narrow, by our tests."], "caution": "Some of these results are doubtful; see the notes after them.", "structure": {"cell": {"a": 9.426, "b": 14.603, "c": 8.953, "beta": 90.02}, "sites": [["Rb", "8f", 0.0981, 0.142, 0.4788], ["Pb", "4e", 0, 0.4878, 0.25], ["Ge", "8f", 0.1829, 0.3403, 0.9425], ["S", "8f", 0.0437, 0.3676, 0.5392], ["S", "8f", 0.2058, 0.0462, 0.1591], ["S", "8f", 0.2249, 0.2025, 0.8325]], "relaxed_in": "r²SCAN+rVV10", "starting_structure": "a guess, made by putting other elements into another crystal's structure, and relaxing or resizing it with learned potentials"}, "values": {"sites": {"Rb": {"Vzz_1e21_V_per_m2": -2.9, "asymmetry": 0.31, "Vzz_axis": "at 27° to its shortest bond (to S)", "isotope": "87Rb", "quadrupole_coupling_size_MHz": 9.35, "highest_NQR_line_MHz": 4.75}, "Pb": {"Vzz_1e21_V_per_m2": 8.74, "asymmetry": 0.43}, "Ge": {"Vzz_1e21_V_per_m2": 7.21, "asymmetry": 0.86, "isotope": "73Ge", "quadrupole_coupling_size_MHz": 34.2, "highest_NQR_line_MHz": 5.34}, "S1": {"Vzz_1e21_V_per_m2": 13.1, "asymmetry": 0.28, "isotope": "33S", "quadrupole_coupling_size_MHz": 22.1, "highest_NQR_line_MHz": 11.2}, "S2": {"Vzz_1e21_V_per_m2": 15.3, "asymmetry": 0.37, "isotope": "33S", "quadrupole_coupling_size_MHz": 25.7, "highest_NQR_line_MHz": 13.1}, "S3": {"Vzz_1e21_V_per_m2": -14.5, "asymmetry": 0.58, "isotope": "33S", "quadrupole_coupling_size_MHz": 24.4, "highest_NQR_line_MHz": 12.9}}}, "ground_state": {"method": "r²SCAN+rVV10", "program": "dft", "energy_above_hull_meV_per_atom": 0, "magnetic_order": "none"}, "notes_on_the_results": {"notes": ["Where the asymmetry is near 1, Vzz's sign and axis say little."]}, "run_times": {"this_property": ["r²SCAN+rVV10 single point with electric field gradients (22 atoms, 72 k-points): 21 s on 16 vCPUs (Intel Xeon)."]}}